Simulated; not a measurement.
{"material": "I4/mmm WSi₂(001) on P6/mmm MgB₂(10-11)", "family": "joints between two conductors", "design": {"substrate": "MgB2", "film": "WSi2", "fit": 1}, "method": "One abrupt interface between two stoichiometric slabs in vacuum, at 0 K, with the film strained to the substrate. Indices are on the axes of each space group's standard setting. Each crystal was relaxed beforehand in r²SCAN+rVV10 in VASP. The learned potential PET-MAD ranked its faces and endings, and with D3 chose the arrangement, and but for magnetic metals and some other magnets set the film's thinning and inner displacements and each slab's far face, which DFT holds as they are. r²SCAN+rVV10 in our DFT code (PAW, 480 eV, dipole correction) relaxed up to 6 Å on each side of the interface, and the same atoms of each slab alone, for up to three pairs of endings. The values are those of the pair with the highest work of separation less the cost of its two cuts, which is the potential's less what the bare slabs gain in DFT.", "check_against_measurements": {"summary": "The works were compared with published values for 30 pairs. The 6 pairs of solid elements, whose values rest on estimated surface energies, were 0.27 J/m² off (root mean square), but the 24 of a metal on a carbide, nitride or boride, mostly measured as liquid drops and then raised by 28% (the median by which the solid metals' calculated surface energies exceed their liquids' measured surface tensions), were 1.3 J/m² too high on average, and their differences hardly beat predicting none (1.15 against 1.26 J/m²). The work functions of 41 faces, nearly all of elements, were 0.31 eV off, and 0.11 eV too low on average. Works between other compounds, and the distance, are unchecked. About a fifth of the library was added after this comparison: most of its magnets, ordered alloys and semimetals, every crystal of over 24 atoms, and those with Pr, Nd or a noble gas.", "properties": {"work of separation": {"bar": "missed, with an error in a change of 1.18 J/m², against a bar of 0.45 and 1.44 for predicting no change", "least_change_taken_as_resolved": "1.45 J/m²"}, "contact potential": {"bar": "missed, with an error in a change of 0.41 eV, against a bar of 0.30 and 0.82 for predicting no change", "least_change_taken_as_resolved": "0.45 eV"}}}, "warnings": ["Nothing tests how far the two crystals would react in time, or whether this interface could be grown. Other faces, endings or oxygen contents can give very different values."], "substrate": {"formula": "MgB2", "space_group": "P6/mmm", "lattice_lengths_A": [3.068, 3.068, 3.491], "face": "(10-11)", "cells_in_the_ending": 1, "outer_planes_before_relaxing": "B, Mg at 0.4 Å, B at 0.7 Å, B at 2.1 Å", "on_the_relaxed_bare_face": "each element's outermost atom lies at a depth of 0.0 Å for B and 0.2 Å for Mg", "bare_work_function_eV": 3.6}, "film": {"formula": "WSi2", "space_group": "I4/mmm", "lattice_lengths_A": [3.204, 3.204, 7.795], "face": "(001)", "cells_in_the_ending": 1, "outer_planes_before_relaxing": "Si, W at 1.3 Å, Si at 2.6 Å", "on_the_relaxed_bare_face": "each element's outermost atom lies at a depth of 0.0 Å for Si and 1.3 Å for W", "note": "The lattice lengths are the unstrained crystal's, and the bare levels the strained film's.", "bare_work_function_eV": 4.67}, "fit": "4 cells of WSi₂(001) on 3 of MgB₂(10-11), with [010] along [1-10-1], in 40.4 Å² and 90 atoms; the film is strained by +1.6% and −3.2% in the plane and +0.6% along its normal", "values": {"work_of_separation_J_per_m2": 2.96, "shortest_distance_across_A": 2.02, "contact_potential_eV": 1.07}, "standard_errors": {}, "definitions": {"work_of_separation_J_per_m2": "The energy to part the interface into two relaxed slabs, with the film still strained.", "shortest_distance_across_A": "The shortest distance between an atom of the substrate and one of the film.", "contact_potential_eV": "The film's work function less the substrate's, on the bare faces that join."}, "search": ["the learned potential PET-MAD, with D3's dispersion, relaxed 32 placings, and has a work of separation of 2.95 J/m² for this one", "MgB₂ ends, before relaxing and in one cell of its face, in B, Mg at 0.4 Å, B at 0.7 Å, B at 2.1 Å", "WSi₂ ends, before relaxing and in one cell of its face, in Si, W at 1.3 Å, Si at 2.6 Å"], "other_endings": [], "bonding": "shortest distance across 2.02 Å (Si–B, the film's atom first); contacts within 1.17 times their covalent radii and 0.7 Å of both atoms' shortest: Si–B 9.9 per nm² at 2.02–2.15 Å, Si–Mg 7.4 per nm² at 2.56–2.65 Å", "structure": {"cell_A": [[-4.601, -4.387, 0.0], [4.601, -4.387, 0.0], [0.0, 0.0, 38.4]], "symbols": "B Mg B B Mg B B Mg B B Mg B B Mg B B Mg B B Mg B B Mg B B Mg B B Mg B B Mg B B Mg B B Mg B B Mg B B Mg B B Mg B B Mg B B Mg B Si W Si Si W Si Si W Si Si W Si Si W Si Si W Si Si W Si Si W Si Si W Si Si W Si Si W Si Si W Si", "substrate_atoms": 54, "positions_from_the_learned_potential_A": [[-1.53, -1.58, 7.66], [-0.0, -3.57, 7.79], [0.0, -1.13, 8.0], [0.0, -0.05, 9.57], [-1.54, -2.03, 10.01], [-0.0, -3.97, 10.25], [0.0, -2.91, 11.68], [-0.0, -0.43, 12.05], [-1.53, -2.36, 12.38], [3.07, -5.68, 13.79], [-0.0, -3.22, 14.12], [0.01, -0.74, 14.48], [-1.55, -4.05, 15.87], [-1.54, -1.61, 16.2], [0.0, -3.53, 16.55], [-0.0, -2.47, 17.92], [-1.59, -4.36, 18.22], [-1.41, -1.95, 18.72], [1.54, -1.58, 7.66], [3.06, -3.57, 7.79], [-1.53, -5.52, 8.0], [-1.53, -4.44, 9.57], [1.53, -2.03, 10.01], [3.07, -3.97, 10.25], [-1.53, -7.29, 11.68], [-1.54, -4.82, 12.05], [1.53, -2.36, 12.38], [-3.07, -5.68, 13.79], [3.07, -3.22, 14.12], [-1.54, -5.13, 14.48], [1.53, -4.07, 15.86], [1.53, -1.62, 16.19], [3.06, -3.53, 16.55], [-1.53, -6.86, 17.92], [1.53, -4.46, 18.27], [1.53, -2.12, 18.6], [0.0, -5.97, 7.66], [-3.07, -3.57, 7.79], [1.53, -5.52, 8.0], [1.53, -4.44, 9.57], [-0.0, -6.42, 10.01], [-3.07, -3.97, 10.25], [1.53, -7.29, 11.68], [1.53, -4.82, 12.05], [0.0, -6.75, 12.38], [-0.0, -5.68, 13.79], [-3.07, -3.21, 14.13], [1.53, -5.14, 14.48], [0.01, -8.44, 15.87], [-0.0, -6.0, 16.2], [-3.07, -3.52, 16.6], [1.53, -6.84, 18.18], [-4.54, -4.36, 18.22], [-0.12, -6.34, 18.72], [1.54, -2.93, 30.74], [-0.77, -7.31, 29.43], [1.53, -2.93, 28.19], [-0.77, -7.31, 26.88], [1.53, -2.92, 25.57], [-0.77, -7.32, 24.27], [1.53, -2.89, 22.97], [-0.76, -7.33, 21.7], [1.53, -2.93, 20.44], [-0.77, -5.12, 30.74], [1.53, -5.12, 29.43], [-0.77, -5.12, 28.19], [1.53, -5.12, 26.88], [-0.77, -5.12, 25.57], [1.53, -5.12, 24.29], [-0.8, -5.13, 22.97], [1.53, -5.1, 21.78], [-0.56, -5.19, 20.42], [-0.77, -0.73, 30.74], [-3.07, -5.12, 29.43], [3.83, -5.12, 28.19], [-3.07, -5.12, 26.88], [3.83, -5.12, 25.57], [-3.07, -5.11, 24.26], [-0.74, -0.74, 22.97], [-3.07, -5.1, 21.57], [3.62, -5.19, 20.42], [-3.07, -2.93, 30.74], [-0.77, -2.93, 29.43], [1.53, -7.31, 28.19], [-0.77, -2.93, 26.88], [1.53, -7.31, 25.57], [-0.77, -2.93, 24.27], [-3.07, -2.95, 22.95], [-0.78, -2.94, 21.7], [1.53, -7.19, 20.29]], "relaxed_positions_A": [[-1.53, -1.58, 7.66], [-0.0, -3.57, 7.79], [0.0, -1.13, 8.0], [0.0, -0.05, 9.57], [-1.54, -2.03, 10.01], [-0.0, -3.97, 10.25], [0.0, -2.91, 11.68], [-0.0, -0.43, 12.05], [-1.53, -2.36, 12.38], [3.07, -5.68, 13.79], [-0.0, -3.22, 14.15], [0.01, -0.75, 14.52], [-1.55, -4.07, 15.93], [-1.53, -1.61, 16.25], [0.01, -3.56, 16.63], [-0.0, -2.49, 18.02], [-1.59, -4.36, 18.32], [-1.43, -1.92, 18.75], [1.54, -1.58, 7.66], [3.06, -3.57, 7.79], [-1.53, -5.52, 8.0], [-1.53, -4.44, 9.57], [1.53, -2.03, 10.01], [3.07, -3.97, 10.25], [-1.53, -7.29, 11.68], [-1.54, -4.82, 12.05], [1.53, -2.36, 12.38], [-3.07, -5.68, 13.79], [3.07, -3.22, 14.15], [-1.54, -5.13, 14.52], [1.53, -4.1, 15.92], [1.53, -1.63, 16.24], [3.06, -3.56, 16.63], [-1.53, -6.87, 18.02], [1.53, -4.46, 18.34], [1.53, -2.12, 18.66], [0.0, -5.97, 7.66], [-3.07, -3.57, 7.79], [1.53, -5.52, 8.0], [1.53, -4.44, 9.57], [-0.0, -6.42, 10.01], [-3.07, -3.97, 10.25], [1.53, -7.29, 11.68], [1.53, -4.82, 12.05], [0.0, -6.75, 12.38], [0.0, -5.68, 13.79], [-3.07, -3.21, 14.16], [1.53, -5.15, 14.52], [0.01, -8.46, 15.93], [-0.01, -6.0, 16.25], [-3.07, -3.55, 16.66], [1.53, -6.82, 18.23], [-4.54, -4.36, 18.32], [-0.11, -6.31, 18.75], [1.54, -2.93, 30.84], [-0.77, -7.32, 29.54], [1.53, -2.94, 28.29], [-0.77, -7.32, 26.98], [1.53, -2.93, 25.68], [-0.77, -7.33, 24.36], [1.53, -2.89, 23.06], [-0.77, -7.34, 21.81], [1.53, -2.94, 20.51], [-0.76, -5.13, 30.84], [1.53, -5.13, 29.54], [-0.77, -5.13, 28.29], [1.53, -5.13, 26.98], [-0.77, -5.13, 25.68], [1.53, -5.13, 24.38], [-0.8, -5.14, 23.06], [1.53, -5.1, 21.86], [-0.55, -5.24, 20.49], [-0.76, -0.74, 30.84], [-3.07, -5.13, 29.54], [3.84, -5.13, 28.29], [-3.07, -5.13, 26.98], [3.83, -5.13, 25.68], [-3.07, -5.12, 24.37], [-0.74, -0.76, 23.06], [-3.07, -5.07, 21.56], [3.62, -5.24, 20.49], [-3.06, -2.93, 30.84], [-0.77, -2.93, 29.54], [1.53, -7.32, 28.29], [-0.77, -2.94, 26.98], [1.53, -7.32, 25.68], [-0.77, -2.94, 24.36], [-3.07, -2.94, 23.04], [-0.77, -2.96, 21.81], [1.53, -7.15, 20.35]], "largest_force_eV_per_A": 0.071}, "run_times": ["structure search with the learned potential PET-MAD and D3 (90 atoms): 152 s on 16 vCPUs (AMD EPYC).", "r²SCAN+rVV10 relaxation of a slab in our DFT code, 3 runs (36 to 90 atoms): 59 to 366 s each on 16 vCPUs (Intel Xeon).", "r²SCAN+rVV10 single point of a slab in our DFT code, 3 runs (36 to 90 atoms): 46 to 156 s each on 16 vCPUs (Intel Xeon)."]}